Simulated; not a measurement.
{"formula": "Na2Ga2GeS6", "space_group": "Fdd2", "property": "relaxed structure and ground state", "method": {"name": "r²SCAN", "program": "VASP 6.6.1", "in_general": "The crystal is relaxed with density functional theory in VASP, a plane-wave PAW code, using r²SCAN, a meta-GGA functional, with spin. DFT starts from a learned potential's guess (PET-MAD or PET-OMat) where that lies near the starting structure, and from the starting structure too where the guess goes far. A few collinear magnetic orders are tried wherever a moment survives, and the relaxation keeps the starting symmetry unless such an order lowers it. All this is at 0 K, for perfectly ordered crystals, without zero-point energy, spin–orbit coupling, a Hubbard U or long-range dispersion forces. VASP gives the energies, forces and stresses, and our own optimiser moves the atoms and the cell, with the stress corrected for the finite cutoff."}, "structure": {"cell": {"a": 12.604, "b": 22.668, "c": 7.312}, "sites": [["Na", "16b", 0.0825, 0.2047, 0], ["Ga", "16b", 0.1092, 0.1171, 0.5387], ["Ge", "8a", 0, 0, 0.2536], ["S", "16b", 0.0503, 0.425, 0.5804], ["S", "16b", 0.0642, 0.3614, 0.07], ["S", "16b", 0.111, 0.2735, 0.6767]], "relaxed_in": "r²SCAN", "starting_structure": "a measured one from the Crystallography Open Database", "before_relaxation": {"space_group": "Fdd2", "cell": {"a": 12.405, "b": 22.73, "c": 7.274}, "sites": [["Na", "16b", 0.0814, 0.2052, 0], ["Ga", "16b", 0.1151, 0.1153, 0.5307], ["Ge", "8a", 0, 0, 0.259], ["S", "16b", 0.0478, 0.4241, 0.5792], ["S", "16b", 0.0608, 0.3635, 0.0667], ["S", "16b", 0.1069, 0.2725, 0.6837]]}}, "values": {"volume_Å3_per_atom": 23.74, "density_g_per_cm3": 2.86, "formation_energy_eV_per_atom": -0.967, "cohesive_energy_eV_per_atom": 3.63, "band_gap_eV": 3.23, "least_direct_gap_eV": 3.23, "magnetic_order": "none"}, "measured": ["Measured at an unlisted temperature: a = 12.405 Å, b = 22.730 Å and c = 7.274 Å (Yohannan and Vidyasagar, Journal of Solid State Chemistry, 2016; COD 1561497). The relaxed volume is 1.9% larger. In the measured cell, the relaxed fractional coordinates put every atom within 0.10 Å of its measured place."], "notes_on_the_results": {"notes": ["Relaxed Na₂Ga₂GeS₆: space group Fdd2, 22 atoms in the primitive cell, 23.74 Å³ per atom, 2.86 g/cm³", "Neighbours: Na has 6 S (4 at 2.80 to 2.91 and 2 at 3.43 to 3.60 Å) [1 more S at 3.94 Å]. Ga has 4 S (1 at 2.25, 1 at 2.28 and 2 at 2.31 Å) [GaS₄ tetrahedron, angles 101 to 115°]. Ge has 4 S (2 at 2.21 and 2 at 2.23 Å) [GeS₄ tetrahedron]. S1 has 1 Ge at 2.21 Å, 1 Ga at 2.31 Å (Ge–S–Ga 102°) and 2 Na at 2.91 and 3.43 Å. S2 has 2 Ga at 2.25 and 2.28 Å (108° apart) and 2 Na at 2.81 and 3.60 Å. S3 has 1 Ge at 2.23 Å, 1 Ga at 2.31 Å (Ge–S–Ga 107°) and 2 Na at 2.80 and 2.85 Å. The shortest Ga–Ge distance is 3.51 Å, Ga–Ga 3.66 Å and Na–Ga 3.88 Å.", "Formation energy: −0.967 eV per atom, from bcc Na (space group Im-3m), α-Ga (space group Cmce), Ge (space group Fd-3m) and orthorhombic S₈ (space group Fddd).", "Magnetism: no moments survive from a start with parallel spins.", "Band gap (r²SCAN): 3.23 eV, direct, at Γ."]}, "run_times": {"this_calculation": ["VASP, r²SCAN single point (22 atoms, 15 k-points, spin-polarised, light settings): 14 min on 4 vCPUs (AMD EPYC).", "VASP, r²SCAN single point (22 atoms, 48 k-points): 11 min on 16 vCPUs (AMD EPYC).", "The learned potential PET-OMat, finite-difference Hessian to precondition DFT's relaxation (22 atoms): 12 s on 4 vCPUs (AMD EPYC).", "VASP, r²SCAN relaxation (22 atoms, 15 k-points, 3 steps): 8.0 min on 16 vCPUs (AMD EPYC).", "VASP, r²SCAN single point with band energies (22 atoms, 21 k-points, bands at 31 k-points): 9.2 min on 16 vCPUs (AMD EPYC).", "Together these used 8.5 vCPU-hours."]}}